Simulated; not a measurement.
{"formula": "YCuSnS3", "space_group": "Pnma", "property": "Mössbauer parameters", "of": {"nucleus": "119Sn"}, "method": {"name": "r²SCAN", "program": "dft", "known_error": "In our tests its isomer shifts missed 27 measured ones by 0.12 mm/s on average, and its splittings were typically a quarter off, and too large for tin(II)."}, "notes": ["The parameters are for atoms at rest. Velocities are for the γ ray of 23.87 keV. The splitting has the sign of eQVzz, for the excited level's tabulated quadrupole moment Q of −132 mb (Stone, IAEA, INDC(NDS)-0833, 2021).", "The isomer shift is against CaSnO₃ or SnO₂, from the density at the nucleus by a straight line that is fitted to the measured shifts of 27 sites. How well it ranks similar crystals hasn't been tested.", "Spin–orbit coupling is left out, which can move the gradients at and beside Sn. In our tests it moved some heavy elements' by next to nothing, and Bi's in Bi₂Se₃ by over half.", "Where the asymmetry is near 1, the signs and Vzz's axis say little.", "The remaining notes are on the crystal's structure and ground state.", "r²SCAN puts Cu's and Ag's filled d levels too high, so such a compound's gap is typically 0.6 to 1.1 eV too narrow, and can close."], "structure": {"cell": {"a": 7.928, "b": 4.038, "c": 15.492}, "sites": [["Y", "4c", 0.2386, 0.25, 0.0413], ["Cu", "4c", 0.1231, 0.25, 0.3718], ["Sn", "4c", 0.0996, 0.25, 0.7678], ["S", "4c", 0.0198, 0.25, 0.5967], ["S", "4c", 0.1845, 0.25, 0.2198], ["S", "4c", 0.3742, 0.25, 0.4433]], "relaxed_in": "r²SCAN", "starting_structure": "a calculated one from the Open Quantum Materials Database"}, "values": {"sites": {"Sn": {"isomer_shift_mm_per_s": 3.79, "quadrupole_splitting_mm_per_s": 0.55, "Vzz_1e21_V_per_m2": -6.0, "asymmetry": 0.83, "Vzz_axis": "at 50° to its shortest bond (to S)"}}}, "ground_state": {"method": "r²SCAN", "program": "dft", "energy_above_hull_meV_per_atom": 58, "magnetic_order": "none"}, "notes_on_the_results": {"notes": ["By Löwdin's projections, Sn's valence shell holds 1.88 s and 1.66 p electrons, of which the p orbital along the axis of Vzz holds 0.59 electrons, and the two across it 0.53 each on average. These counts move charge from anions to cations, so they compare only between sites with like neighbours, and to about 0.03 electron. In our tests an imbalance of under 0.2 electron followed the gradient poorly. In a few test crystals an s electron was worth about +3.6 mm/s of shift, and a p electron −0.4."]}, "run_times": {"this_property": ["r²SCAN single point with electric field gradients (24 atoms, 80 k-points): 20 s on 16 vCPUs (Intel Xeon).", "r²SCAN single point (24 atoms, 80 k-points): 27 s on 16 vCPUs (Intel Xeon).", "Together these used 13 vCPU-minutes."]}}